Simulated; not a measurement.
{"formula": "NdAlO3", "space_group": "R-3c", "property": "relaxed structure and ground state", "method": {"name": "r²SCAN", "program": "our DFT code", "in_general": "The crystal is relaxed with density functional theory in our DFT code, a plane-wave PAW code, using r²SCAN, a meta-GGA functional, with spin. DFT starts from a learned potential's guess (PET-MAD or PET-OMat) where that lies near the starting structure, and from the starting structure too where the guess goes far. A few collinear magnetic orders are tried wherever a moment survives, and the relaxation keeps the starting symmetry unless such an order lowers it. All this is at 0 K, for perfectly ordered crystals, without zero-point energy, spin–orbit coupling, a Hubbard U or long-range dispersion forces.", "caveats": ["Holding 4f in the core leaves false steps in formation energy. Beyond La's own error against measurement, our sesquioxides in plain r²SCAN are bound too weakly by 0.4 eV for each Pr, 0.25 for Nd and 0.1 for Sm, and too strongly by up to 0.1 for Tb to Er and 0.2 for Tm.", "The steps are smaller in alloys. The energy above competing phases mostly cancels these steps. A frozen 4f shell overstates the lanthanides' contraction. In our r²SCAN tests against measured cells, insulators' volumes were typically 2% too large with Pr or Nd and 1 to 2% too small with Dy to Tm, against 0.5% too large with Y, La or Lu.", "Our PAW files hold the 4f electrons of Nd in the core, as those of a trivalent ion, so its 4f moments and levels are left out unless a method treats that shell by name."]}, "notes": ["Nd is calculated as trivalent, with its 4f electrons held in the core, so their moment and levels are left out. Its PAW file is pslibrary's, regenerated by Quantum ESPRESSO 7.5's atomic code with an added f projector that was set by agreement with VASP.", "Holding 4f in the core leaves false steps in formation energy. Beyond La's own error against measurement, our sesquioxides in plain r²SCAN are bound too weakly by 0.4 eV for each Pr, 0.25 for Nd and 0.1 for Sm, and too strongly by up to 0.1 for Tb to Er and 0.2 for Tm. Gd's and Lu's, with 4f in the valence, are 0.15 and 0.2 too weak on that scale. The steps are smaller in alloys. The energy above competing phases mostly cancels these steps. A frozen 4f shell overstates the lanthanides' contraction. In our r²SCAN tests against measured cells, insulators' volumes were typically 2% too large with Pr or Nd and 1 to 2% too small with Dy to Tm, against 0.5% too large with Y, La or Lu."], "structure": {"cell": {"a": 5.335, "c": 12.915}, "sites": [["Nd", "6a", 0, 0, 0.25], ["Al", "6b", 0, 0, 0], ["O", "18e", 0.4515, 0, 0.25]], "relaxed_in": "r²SCAN", "starting_structure": "a calculated one from the Materials Project", "before_relaxation": {"space_group": "R-3c", "cell": {"a": 5.331, "c": 12.89}, "sites": [["Nd", "6a", 0, 0, 0.25], ["Al", "6b", 0, 0, 0], ["O", "18e", 0.4509, 0, 0.25]]}}, "values": {"volume_Å3_per_atom": 10.61, "density_g_per_cm3": 6.86, "formation_energy_eV_per_atom": -3.577, "band_gap_eV": 4.76, "least_direct_gap_eV": 4.79, "magnetic_order_without_4f_moments": "none"}, "notes_on_the_results": {"notes": ["Relaxed NdAlO₃: space group R-3c, 10 atoms in the primitive cell, 10.61 Å³ per atom, 6.86 g/cm³", "Neighbours: Nd has 12 O (3 at 2.41, 6 at 2.66 and 3 at 2.93 Å) [NdO₁₂ cuboctahedron]. Al has 6 O at 1.90 Å [AlO₆ octahedron]. O has 2 Al at 1.90 Å (164° apart) and 4 Nd (1 at 2.41, 2 at 2.66 and 1 at 2.93 Å). The shortest Nd–Al distance is 3.23 Å, Nd–Nd 3.76 Å and Al–Al 3.76 Å.", "Formation energy: −3.577 eV per atom, from double hcp Nd (space group P6_3/mmc), fcc Al (space group Fm-3m) and O₂ molecules.", "Magnetism: no moments survive from a start with parallel spins. Nd's 4f moment is left out, since its 4f electrons are held in the core.", "Band gap (r²SCAN): 4.76 eV, indirect, from the zone-boundary point k = (0, 0.5, 1) to Γ. The least direct gap is 4.79 eV, at Γ. Here k is in the reciprocal axes of the conventional cell."]}, "run_times": {"this_calculation": ["Our DFT code, r²SCAN single point, 2 runs (10 atoms): 4 s (7×7×7 k-mesh) and 7 s (108 k-points, spin-polarised) on 4 vCPUs (AMD EPYC).", "Our DFT code, r²SCAN relaxation (10 atoms, 108 k-points, 6 steps): 8 s on 4 vCPUs (AMD EPYC).", "Our DFT code, r²SCAN single point with band energies, 2 runs (10 atoms, 108 k-points): 2 s (bands at 16 k-points) and 3 s (bands at 66 k-points) on 4 vCPUs (AMD EPYC).", "Together these used 96 vCPU-seconds."]}}